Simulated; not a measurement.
{"formula": "PdPt", "space_group": "I4_1/amd", "property": "Bader charges", "method": {"name": "r²SCAN, with Bader's analysis of the density", "program": "our DFT code", "known_error": "In our tests on over 100 crystals, our DFT code's and VASP's mean charges of an element differed by 0.01 e in the median, and by about 0.3 e at most, in perchlorates, where our DFT code's match a calculation with all the electrons."}, "notes": ["A Bader charge is not an oxidation state: in a salt it's usually smaller, and in an alloy it also counts how the atoms share the space.", "Our own script averages the atoms' charges, and gives any maximum of the density on a bond between two like atoms of a non-metal or metalloid to those atoms.", "Electrons between the atoms, as in an electride, count as an atom's unless the density has a maximum there.", "The values leave out spin–orbit coupling.", "The remaining notes are on the crystal's structure and ground state.", "The magnetic orders were compared without spin–orbit coupling, which is strong on Pt, and can change which is lowest."], "caution": "The crystal's structure or ground state is in some doubt; see the notes after the results.", "structure": {"origin_choice": 2, "cell": {"a": 3.933, "c": 7.817}, "sites": [["Pd", "4a", 0, 0.75, 0.125], ["Pt", "4b", 0, 0.25, 0.375]], "relaxed_in": "r²SCAN", "starting_structure": "a calculated one from the Alexandria database"}, "values": {"mean_charges_e": {"Pd": 0.12, "Pt": -0.12}, "mean_basin_volumes_Å3": {"Pd": 14.0, "Pt": 16.3}}, "ground_state": {"method": "r²SCAN", "program": "our DFT code", "energy_above_hull_meV_per_atom": 9, "magnetic_order": "ferromagnetic"}, "notes_on_the_results": {"notes": ["The remaining notes are on the crystal's structure and ground state.", "The crystal lies 9 meV per atom above another structure of this formula, one from the Materials Project in space group R-3m.", "DFT often gives a metal weak moments that the real one lacks, so this one's may not be real.", "Spin–orbit coupling takes the ground state's density of states at the Fermi level from 1.14 to 1.48 per eV per atom. So large a change may come from a sharp peak, and is then unreliable.", "Spin–orbit coupling takes the ground state's largest spin moment from 0.53 to 0.30 μB."]}, "run_times": {"this_property": ["Our DFT code, r²SCAN single point with Bader charges (4 atoms, 3,456 k-points, spin-polarised): 83 s on 4 vCPUs (Intel Xeon)."]}}